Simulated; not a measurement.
{"formula": "FeP3O9", "space_group": "P2_12_12_1", "property": "electric field gradients and quadrupole couplings", "method": {"name": "r²SCAN+U (U = 2.5 eV on Fe)", "program": "dft", "known_error": "In our tests on 74 crystals, none a known magnet or with a U, 83 quadrupole couplings lay typically 10% from the measured ones, but small ones can be far off, and in four salts with nearly degenerate d orbitals Fe's Mössbauer splittings were mostly 1.6 to 3 times too large."}, "notes": ["The gradients are for atoms at rest. Vzz is the tensor's principal value of largest size. A coupling is the size of eQVzz/h, for the isotope's tabulated quadrupole moment Q (Stone, IAEA, INDC(NDS)-0833, 2021). A site's number counts its element's sites in the structure's order.", "The gradients are those of the magnetic state, whose order, uneven filling of the orbitals or slight distortion can give a site a gradient or an asymmetry that the structure's symmetry forbids. Where it makes a site's atoms differ, the largest is given. An NQR line leaves out the hyperfine field of that order, which would split it.", "The remaining notes are on the crystal's structure and ground state.", "In our tests on oxides, the gap in r²SCAN with a U missed measured ones by 0.5 eV on average, and was about as often too wide as too narrow.", "r²SCAN+U can choose the wrong magnetic order, or give one to a crystal that really has none."], "caution": "Some of these results are doubtful; see the notes after them.", "structure": {"cell": {"a": 8.403, "b": 8.496, "c": 8.55}, "sites": [["Fe", "4a", 0.133, 0.1407, 0.1466], ["P", "4a", 0.0333, 0.6788, 0.6906], ["P", "4a", 0.181, 0.5124, 0.1879], ["P", "4a", 0.2021, 0.1946, 0.5493], ["O", "4a", 0.042, 0.2239, 0.6455], ["O", "4a", 0.0941, 0.1223, 0.9165], ["O", "4a", 0.1, 0.5952, 0.32], ["O", "4a", 0.1001, 0.3731, 0.1184], ["O", "4a", 0.1345, 0.8128, 0.6375], ["O", "4a", 0.1442, 0.5349, 0.7439], ["O", "4a", 0.1549, 0.1619, 0.3852], ["O", "4a", 0.1907, 0.9146, 0.1359], ["O", "4a", 0.2197, 0.6339, 0.0513]], "relaxed_in": "r²SCAN+U (U = 2.5 eV on Fe)", "starting_structure": "a calculated one from the Alexandria database"}, "values": {"sites": {"Fe": {"Vzz_1e21_V_per_m2": 2.46, "asymmetry": 0.65}, "P1": {"Vzz_1e21_V_per_m2": -6.61, "asymmetry": 0.51}, "P2": {"Vzz_1e21_V_per_m2": -6.5, "asymmetry": 0.83}, "P3": {"Vzz_1e21_V_per_m2": -6.56, "asymmetry": 0.67}, "O1": {"Vzz_1e21_V_per_m2": 14.3, "asymmetry": 0.26, "Vzz_axis": "at 21° to its shortest bond (to P)", "isotope": "17O", "quadrupole_coupling_size_MHz": 8.84, "highest_NQR_line_MHz": 2.62}, "O2": {"Vzz_1e21_V_per_m2": 9.39, "asymmetry": 0.19, "Vzz_axis": "towards a neighbouring P", "isotope": "17O", "quadrupole_coupling_size_MHz": 5.81, "highest_NQR_line_MHz": 1.73}, "O3": {"Vzz_1e21_V_per_m2": 9.17, "asymmetry": 0.36, "Vzz_axis": "at 12° to its shortest bond (to P)", "isotope": "17O", "quadrupole_coupling_size_MHz": 5.68, "highest_NQR_line_MHz": 1.66}, "O4": {"Vzz_1e21_V_per_m2": 9.31, "asymmetry": 0.34, "Vzz_axis": "at 13° to its shortest bond (to P)", "isotope": "17O", "quadrupole_coupling_size_MHz": 5.76, "highest_NQR_line_MHz": 1.69}, "O5": {"Vzz_1e21_V_per_m2": 9.51, "asymmetry": 0.22, "Vzz_axis": "towards a neighbouring P", "isotope": "17O", "quadrupole_coupling_size_MHz": 5.89, "highest_NQR_line_MHz": 1.75}, "O6": {"Vzz_1e21_V_per_m2": 13.6, "asymmetry": 0.42, "Vzz_axis": "at 26° to its shortest bond (to P)", "isotope": "17O", "quadrupole_coupling_size_MHz": 8.44, "highest_NQR_line_MHz": 2.45}, "O7": {"Vzz_1e21_V_per_m2": 10.6, "asymmetry": 0.1, "Vzz_axis": "towards a neighbouring P", "isotope": "17O", "quadrupole_coupling_size_MHz": 6.58, "highest_NQR_line_MHz": 1.97}, "O8": {"Vzz_1e21_V_per_m2": 9.88, "asymmetry": 0.18, "Vzz_axis": "towards a neighbouring P", "isotope": "17O", "quadrupole_coupling_size_MHz": 6.11, "highest_NQR_line_MHz": 1.82}, "O9": {"Vzz_1e21_V_per_m2": 14.1, "asymmetry": 0.4, "Vzz_axis": "at 24° to its shortest bond (to P)", "isotope": "17O", "quadrupole_coupling_size_MHz": 8.7, "highest_NQR_line_MHz": 2.54}}}, "ground_state": {"method": "r²SCAN+U", "program": "dft", "energy_above_hull_meV_per_atom": 8, "magnetic_order": "antiferromagnetic"}, "notes_on_the_results": {"notes": ["By Löwdin's projections, O1's p orbital along the axis of Vzz holds 1.48 electrons, and the two across it 1.81 each on average; O6's p orbital along the axis of Vzz holds 1.48 electrons, and the two across it 1.80 each on average; O9's p orbital along the axis of Vzz holds 1.47 electrons, and the two across it 1.81 each on average. These counts move charge from anions to cations, so they compare only between sites with like neighbours, and to about 0.03 electron. In our tests such counts followed large changes of a gradient, but not always those of about 10%.", "Where the asymmetry is near 1, Vzz's sign and axis say little.", "The remaining notes are on the crystal's structure and ground state.", "The crystal lies 8 meV per atom above another structure of this formula, a measured one (COD 1520966) in space group Cc."]}, "run_times": {"this_property": ["r²SCAN+U single point with electric field gradients (52 atoms, 72 k-points, spin-polarised): 2.4 min on 16 vCPUs (AMD EPYC).", "r²SCAN+U single point (52 atoms, 72 k-points, spin-polarised): 2.7 min on 16 vCPUs (AMD EPYC).", "Together these used 81 vCPU-minutes."]}}